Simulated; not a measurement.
{"formula": "La2Ag3Zn4In", "space_group": "P-4m2", "property": "electric field gradients and quadrupole couplings", "method": {"name": "r²SCAN", "program": "dft", "known_error": "In our tests on 74 crystals, 83 quadrupole couplings of various elements lay typically 10% from the measured ones, and within 25% four times in five, though small ones can be far off."}, "notes": ["The gradients are for atoms at rest. Vzz is the tensor's principal value of largest size. A coupling is the size of eQVzz/h, for the isotope's tabulated quadrupole moment Q (Stone, IAEA, INDC(NDS)-0833, 2021). A site's number counts its element's sites in the structure's order.", "Spin–orbit coupling is left out, which can move the gradients at and beside In. In our tests it moved some heavy elements' by next to nothing, and Bi's in Bi₂Se₃ by over half."], "values": {"sites": {"La": {"Vzz_1e21_V_per_m2": 5.35, "asymmetry": 0.05, "isotope": "139La", "quadrupole_coupling_size_MHz": 26.6, "highest_NQR_line_MHz": 5.71}, "Ag1": {"Vzz_1e21_V_per_m2": -1.77, "asymmetry": 0.0}, "Ag2": {"Vzz_1e21_V_per_m2": -2.84, "asymmetry": 0.4}, "Zn1": {"Vzz_1e21_V_per_m2": -2.02, "asymmetry": 0.0, "isotope": "67Zn", "quadrupole_coupling_size_MHz": 5.95, "highest_NQR_line_MHz": 1.78}, "Zn2": {"Vzz_1e21_V_per_m2": -1.32, "asymmetry": 0.0, "isotope": "67Zn", "quadrupole_coupling_size_MHz": 3.91, "highest_NQR_line_MHz": 1.17}, "Zn3": {"Vzz_1e21_V_per_m2": 1.31, "asymmetry": 0.36, "isotope": "67Zn", "quadrupole_coupling_size_MHz": 3.86, "highest_NQR_line_MHz": 1.13}, "In": {"Vzz_1e21_V_per_m2": -9.08, "asymmetry": 0.0, "Vzz_axis": "along c", "isotope": "115In", "quadrupole_coupling_size_MHz": 169, "highest_NQR_line_MHz": 28.2}}}, "structure": {"cell": {"a": 4.397, "c": 11.087}, "sites": [["La", "2g", 0, 0.5, 0.2569], ["Ag", "1a", 0, 0, 0], ["Ag", "2g", 0, 0.5, 0.6278], ["Zn", "1c", 0.5, 0.5, 0.5], ["Zn", "1d", 0, 0, 0.5], ["Zn", "2g", 0, 0.5, 0.8585], ["In", "1b", 0.5, 0.5, 0]], "relaxed_in": "r²SCAN", "starting_structure": "a calculated one from the Alexandria database"}, "ground_state": {"method": "r²SCAN", "program": "dft", "energy_above_hull_meV_per_atom": 54, "magnetic_order": "none"}, "notes_on_the_results": {"notes": ["By Löwdin's projections, In's p orbital along the axis of Vzz holds 1.09 electrons, and the two across it 0.99 each on average. These counts move charge from anions to cations, so they compare only between sites with like neighbours, and to about 0.03 electron. In our tests an imbalance of under 0.2 electron followed the gradient poorly.", "At La, Ag1, Ag2, Zn1, Zn2 and Zn3, a coarser mesh of k-points may change the gradient by up to a quarter, or by 0.04 × 10²¹ V/m² where it is small."]}, "run_times": {"this_property": ["r²SCAN single point with electric field gradients (10 atoms, 1,960 k-points): 33 s on 16 vCPUs (AMD EPYC).", "r²SCAN single point with electric field gradients (10 atoms, 800 k-points): 61 s on 4 vCPUs (AMD EPYC).", "r²SCAN single point (10 atoms, 384 k-points): 44 s on 4 vCPUs (AMD EPYC).", "Together these used 16 vCPU-minutes."]}}